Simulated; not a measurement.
{"formula": "Co3SnGe2", "space_group": "P6/mmm", "property": "phonon-limited electrical resistivity", "method": {"name": "Harmonic phonons and their coupling to the electrons by linear response in r²SCAN, without spin–orbit coupling, and then the Boltzmann equation, whose result our own script scales to the converged plasma energy", "program": "dft", "known_error": "In our tests it gave 0.35 to 1.6 times the measured resistivities of 37 compounds, and typically 0.85 times."}, "notes": ["The mesh of phonons stands for a supercell 11 Å wide. The electrons' smearing of 0.4 eV, with which the phonons were calculated, can hide a weak charge-density wave. For the sums over the Fermi surface, the phonons and their coupling were interpolated onto a much denser mesh.", "The resistivity that is given without an axis is the inverse of the conductivity's mean over directions, the mean free path is a mean too, and the plasma energy a root mean square.", "In our tests on 20 superconductors, λ in r²SCAN was typically 1.5 times the value inferred from experiment.", "The remaining notes are on the crystal's structure and ground state.", "r²SCAN puts the magnetic metals Cr, Fe and Co too low in energy beside many of their compounds, so one that has been made can seem unstable, most of all where that element is among its competing phases. r²SCAN puts grey tin, the reference for Sn, about 0.1 eV per atom too far below white tin, the metal (against the real difference in Mehl et al., arXiv:2010.07168). So a metal's formation energy can be about 0.1 eV too high for each Sn atom, as our fit to measured intermetallics also finds, with a wide scatter. That changes its energy above the hull only where elemental Sn is a competing phase."], "caution": "Some of these results are doubtful; see the notes after them.", "values": {"resistivity_300K_microohm_cm": 8.9, "resistivity_by_axis_300K_microohm_cm": {"a": 55, "c": 3.4}, "resistivity_rise_300K_percent_per_K": 0.36, "resistivity_77K_microohm_cm": 1.4, "resistivity_of_8nm_wire_along_best_of_three_axes_300K_microohm_cm": 5.3, "current_weighted_mean_free_path_300K_nm": 12, "drude_lifetime_300K_fs": 21, "electronic_thermal_conductivity_by_wiedemann_franz_300K_W_per_m_K": 82, "plasma_energy_eV": 5.1, "plasma_energy_by_axis_eV": {"a": 2.5, "c": 8.0}, "root_mean_square_fermi_speed_1e6_m_per_s": 0.66, "states_of_both_spins_at_fermi_level_per_eV_per_atom": 0.32, "electron_phonon_coupling_lambda": 0.25, "transport_electron_phonon_coupling": 0.21, "phonon_energy_below_which_half_of_the_transport_coupling_lies_meV": 15, "phonon_energy_below_which_half_of_the_resistivity_at_77K_lies_meV": 14}, "structure": {"cell": {"a": 5.121, "c": 3.779}, "sites": [["Co", "3f", 0.5, 0, 0], ["Sn", "1a", 0, 0, 0], ["Ge", "2d", "1/3", "2/3", 0.5]], "relaxed_in": "r²SCAN", "starting_structure": "a guess, made by putting other elements into another crystal's structure, and relaxing or resizing it with learned potentials"}, "ground_state": {"method": "r²SCAN", "program": "dft", "energy_above_hull_meV_per_atom": 7, "magnetic_order": "none"}, "notes_on_the_results": {"notes": ["In μΩ cm, the resistivity is 1207 times the transport coupling, λ_tr, over the square of the plasma energy in eV, times 0.95 for how fully 300 K excites the phonons, and times 0.93 for the rest: the current favours the states that scatter least, and the bands change within kT of the Fermi level. The rise with temperature and the value at 77 K are by Ziman's formula, which at 77 K lay 10 to 80% above the full Boltzmann equation in our tests.", "The wire is a square one along c, the best of three directions at right angles, whose walls scatter every electron diffusely. Wires in other directions may differ: in our two tests on cubic metals, they gave up to 7% more in NiAl, and about twice as much in ReO₃.", "The mean free path isn't scaled to the converged plasma energy, and its convergence with the mesh for the Fermi surface wasn't checked. With an eighth of the points on the mesh for the Fermi surface, the resistivity comes out 1% higher, and the wire's differs by 1%. The full mesh's density of states is within 3% of the converged one. The phonons' own mesh wasn't refined. The phonons were calculated directly at none of the wavevectors that would double the primitive cell, so an instability there could be missed."]}, "run_times": {"this_property": ["r²SCAN single point, 2 runs (6 atoms): 4 s (150 k-points) and 17 s (1,300 k-points) on 4 vCPUs.", "r²SCAN relaxation (6 atoms, 640 k-points, 2 steps): 6 s on 4 vCPUs (AMD EPYC 9R45).", "r²SCAN DFPT electron–phonon coupling with its ground state, Boltzmann resistivity and Eliashberg equations (6 atoms, 9×9×9 k-mesh, 3×3×3 q-mesh, 22×22×22 fine k- and q-mesh): 6.5 min on 60 vCPUs (AMD EPYC).", "Together these used 6.5 vCPU-hours."]}}